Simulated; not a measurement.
{"formula": "CaSO4·2H2O", "space_group": "C2/c", "property": "one free layer's structure and bands, and the energy to peel it off the crystal", "method": {"name": "r²SCAN+rVV10, with HSE06 for the gap that is marked so", "program": "dft", "known_error": "In our tests its exfoliation energies lay within the wide scatter of measurements for three crystals and 35% under the one measurement for a fourth, the gaps of 11 monolayers were on average a fifth narrower than tunnelling spectra give on a substrate (which itself narrows them), and the ionisation energies of three dichalcogenides were within 0.15 eV of the usual values on a substrate, so that with the narrow gaps their affinities came out 0.4 to 0.6 eV too large, while wide-gap BN's ionisation energy was 1.5 eV too small. Those tests were all without HSE06."}, "notes": ["The layers touch through hydrogen atoms and may be held by hydrogen bonds, which hold none of the crystals in our tests.", "The layer's values leave out spin–orbit coupling.", "The shortest contact between the crystal's layers is H–O.", "The layer was relaxed with about 14 Å of vacuum between its images, keeping its symmetry, and wasn't tested for distortions or unstable vibrations. Its cell is converged to about 0.3% by its stress, with any steps made between relaxations in fixed cells.", "The space group and the ground state are the bulk crystal's, as are the sizes of the errors in the later notes, though their warnings about the method hold for the layer too.", "The remaining notes are on the crystal's structure and ground state.", "The gap in r²SCAN+rVV10 is typically 20 to 30% too narrow, by our tests."], "caution": "Some of these results are doubtful; see the notes after them.", "structure": {"free_layer": {"layer_group_in_its_standard_setting": "p112/a", "cell": {"a": 5.44, "b": 6.226, "gamma": 113.69}, "columns": ["element", "x", "y", "height_Å"], "atoms": [["Ca", 0.75, 0.75, -1.243], ["Ca", 0.25, 0.25, 1.243], ["H", 0.0516, 0.0734, -3.344], ["H", 0.4484, 0.4266, -3.344], ["H", 0.2371, 0.5066, -2.676], ["H", 0.2629, 0.9934, -2.676], ["H", 0.7371, 0.0066, 2.676], ["H", 0.7629, 0.4934, 2.676], ["H", 0.5516, 0.5734, 3.344], ["H", 0.9484, 0.9266, 3.344], ["S", 0.75, 0.25, -1.244], ["S", 0.25, 0.75, 1.244], ["O", 0.073, 0.9437, -2.919], ["O", 0.427, 0.5563, -2.919], ["O", 0.5842, 0.0477, -2.084], ["O", 0.9158, 0.4523, -2.084], ["O", 0.5811, 0.3321, -0.403], ["O", 0.9189, 0.1679, -0.403], ["O", 0.0811, 0.8321, 0.403], ["O", 0.4189, 0.6679, 0.403], ["O", 0.0842, 0.5477, 2.084], ["O", 0.4158, 0.9523, 2.084], ["O", 0.573, 0.4437, 2.919], ["O", 0.9271, 0.0563, 2.919]], "relaxed_in": "r²SCAN+rVV10"}, "bulk_crystal": {"cell": {"a": 6.224, "b": 15.019, "c": 5.647, "beta": 115.06}, "sites": [["Ca", "4e", 0, 0.1681, 0.25], ["H", "8f", 0.2366, 0.4133, 0.244], ["H", "8f", 0.2492, 0.0024, 0.5886], ["S", "4e", 0, 0.6731, 0.25], ["O", "8f", 0.0866, 0.2712, 0.5929], ["O", "8f", 0.2036, 0.3827, 0.9205], ["O", "8f", 0.2195, 0.0662, 0.5775]], "relaxed_in": "r²SCAN+rVV10", "starting_structure": "a measured one from the Crystallography Open Database"}}, "values": {"exfoliation_energy_meV_per_Å2": 38.6, "exfoliation_energy_meV_per_atom": 51, "exfoliation_energy_without_relaxing_the_layer_meV_per_Å2": 49.2, "layer_band_gap_eV": 5.92, "layer_gap_is_direct": true, "layer_valence_top_at": "Γ", "layer_conduction_bottom_at": "Γ", "layer_band_gap_hse06_eV": 6.82, "layer_ionisation_energy_eV": 7.05, "layer_electron_affinity_eV": 1.13, "layer_magnetic_order": "none", "layer_thickness_between_outermost_nuclei_Å": 6.69, "layer_strain_when_freed_percent": {"least": -3.7, "greatest": 1.1}, "layer_spacing_in_the_crystal_Å": 7.51, "shortest_contact_between_layers_Å": 1.83}, "ground_state": {"method": "r²SCAN+rVV10", "program": "dft", "energy_above_hull_meV_per_atom": 2, "magnetic_order": "none"}, "notes_on_the_results": {"notes": ["The layer changes its shape when it's freed, with atoms moving by up to 0.7 Å.", "Where the edges lie is less sure than the gap, since other valleys may come close.", "In HSE06, by the DFT code, at the same positions and without spin–orbit coupling, the layer's gap is 6.82 eV, direct or nearly so. The crystal's gap in HSE06 is 7.89 eV.", "The lowest empty level lies so near the vacuum's that it may be a diffuse state, which spreads out from the layer's faces. Its depth, and so the gap and the affinity, can depend much on the functional.", "The remaining notes are on the crystal's structure and ground state.", "Learned potentials relaxed some other structures of this formula and put them higher, and DFT didn't calculate them, so one may still be lower."]}, "run_times": {"this_property": ["r²SCAN+rVV10 single point, 6 runs (24 atoms, 4×4×4 k-mesh): 6 to 8 s each on 16 vCPUs (AMD EPYC), summing to 42 s.", "r²SCAN+rVV10 single point, 2 runs (24 atoms, cell with vacuum): 17 s (16 k-points) and 21 s (20 k-points) on 4 vCPUs (AMD EPYC).", "r²SCAN+rVV10 relaxation in a fixed cell, 7 runs (24 atoms): from 13 s (16 k-points, cell with vacuum, 6 steps) to 27 s (16 k-points, cell with vacuum, 13 steps) on 16 vCPUs (AMD EPYC), summing to 1.9 min.", "r²SCAN+rVV10 single point with band energies, 2 runs (24 atoms, 20 k-points, cell with vacuum): 10 s (bands at 10 k-points) and 26 s (bands at 66 k-points) on 16 vCPUs (AMD EPYC).", "HSE06 single point with band energies (24 atoms, 12 k-points, bands at 3 k-points, cell with vacuum): 17 s on 32 vCPUs (AMD EPYC).", "HSE06 single point with band energies (24 atoms, 24 k-points, bands at 3 k-points): 16 s on 16 vCPUs (AMD EPYC).", "Together these used 67 vCPU-minutes."]}}